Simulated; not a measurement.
{"formula": "Sr5Bi3", "space_group": "P6_3/mcm", "property": "orbital make-up of the electronic states", "method": {"name": "r²SCAN+rVV10, with Löwdin's projections of the states", "program": "our DFT code", "known_error": "In our tests on 61 crystals, our DFT code and VASP agreed within 0.05 eV on a centre and 1 point on a share nine times in ten, but another choice of orbitals often changes a share by 10 to 60% of itself, and typically moves a centre by 0.1 eV, or by 0.3 for an early metal's d and 0.7 for a metal's p."}, "notes": ["Our DFT code projects the states on free atoms' orbitals, made orthogonal by Löwdin's method, and our own script averages over energy, so counts and shares are approximate.", "A shell's centre is the mean energy of the middle 80% of its filled states, over all its element's atoms, and its marks are the means around their 10% and 90% points. Its count includes its share of the bonds, so a formally empty shell has one too.", "Energies are from the Fermi level, and states are counted down to −17 eV. A shell may have gaps between its marks, so its centre is a mean and needn't be a level. Weight in a distant band can pull a mark far out, and the centre too.", "Densities of states are of both spins, and are converged to about 5%, except beside narrow peaks and in dips. Those at the Fermi level are averaged over about 0.1 eV, so beside a steep edge they take in its tail.", "The rest of the states lies in shells that aren't named, such as most elements' outer s, or in no orbital, as between the atoms. Most metals' empty p shells aren't projected on, so their neighbours' counts and shares take in part of that weight.", "The empty d shell of Sr is projected on for the shares, and not for the counts.", "The d shell of Sr is wide enough to take in part of the neighbours' states, so its weight at the Fermi level can be too high.", "These states are calculated without spin–orbit coupling, which would split Bi 6p.", "The remaining notes are on the crystal's structure and ground state.", "r²SCAN+rVV10 can give a metal moments that are too large, or that the real one lacks, and can choose the wrong order."], "caution": "The crystal's structure or ground state is in some doubt; see the notes after the results.", "structure": {"cell": {"a": 9.672, "c": 7.479}, "sites": [["Sr", "4d", "1/3", "2/3", 0], ["Sr", "6g", 0.2518, 0, 0.25], ["Bi", "6g", 0.6097, 0, 0.25]], "relaxed_in": "r²SCAN+rVV10", "starting_structure": "a calculated one from the Materials Project"}, "values": {"filled_shells": {"Bi 6s": {"electrons_per_atom": 1.8, "centre_eV": -10.77, "lower_mark_eV": -11.0, "upper_mark_eV": -10.3}, "Bi 6p": {"electrons_per_atom": 4.9, "centre_eV": -2.23, "lower_mark_eV": -3.3, "upper_mark_eV": -1.3}}, "states_at_the_fermi_level_per_eV_per_atom": 0.053, "mean_states_per_eV_per_atom_in_ranges_from_the_fermi_level": {"−1.5 to 0 eV": 0.33, "−0.3 to 0 eV": 0.081, "0 to 0.3 eV": 0.063, "0 to 1.5 eV": 0.59}, "shares_at_the_fermi_level_percent": {"Sr 4d": 72, "Bi 6p": 13, "Bi 6s": 1, "the rest": 14}, "states_at_the_fermi_level_per_eV_per_atom_of_its_element": {"Sr 4d": 0.061, "Bi 6s": 0.002, "Bi 6p": 0.018}}, "ground_state": {"method": "r²SCAN+rVV10", "program": "our DFT code", "energy_above_hull_meV_per_atom": 0, "magnetic_order": "ferromagnetic", "kind_of_order_is_decided_in_this_method": false}, "notes_on_the_results": {"notes": ["Within 1.5 eV of the Fermi level the density of states, per eV and atom and averaged over about 0.1 eV, is highest (1.18) at −1.35 eV. It stays above half of that from −2.68 to −1.23 eV, which reaches beyond those 1.5 eV. Within 1.5 eV of the Fermi level it is lowest (0.045) at +0.05 eV.", "The remaining notes are on the crystal's structure and ground state.", "The magnetic order is undecided, since a rougher run with opposed spins, which are slight within the atomic spheres, ended near or below parallel spins and wasn't followed up."]}, "run_times": {"this_property": ["Our DFT code, r²SCAN+rVV10 single point with density of states, 2 runs (16 atoms, 5×5×5 k-mesh, 576-point k-mesh for the density of states, spin-polarised): 78 to 94 s each on 16 vCPUs (AMD EPYC).", "Of these, the runs added for the analysis of the shells (methods run: r²SCAN+rVV10) used 21 vCPU-minutes.", "Of these, the runs added for the analysis of the Fermi level (methods run: r²SCAN+rVV10) used 25 vCPU-minutes.", "A calculation may also rest on runs that weren't added for it."]}}